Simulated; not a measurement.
{"formula": "Ba4CeIr3O12", "space_group": "C2/m", "property": "electric field gradients and quadrupole couplings", "method": {"name": "r²SCAN", "program": "dft", "known_error": "These runs use the DFT code's usual PAW data, as the ground state did."}, "notes": ["The gradients are for atoms at rest. Vzz is the tensor's principal value of largest size. A coupling is the size of eQVzz/h, for the isotope's tabulated quadrupole moment Q (Stone, IAEA, INDC(NDS)-0833, 2021). A site's number counts its element's sites in the structure's order.", "Spin–orbit coupling is left out, which can move the gradients at and beside Ce and Ir. In our tests it moved some heavy elements' by next to nothing, and Bi's in Bi₂Se₃ by over half.", "The gradients are those of the magnetic state, whose order, uneven filling of the orbitals or slight distortion can give a site a gradient or an asymmetry that the structure's symmetry forbids. Where it makes a site's atoms differ, the largest is given. An NQR line leaves out the hyperfine field of that order, which would split it.", "The remaining notes are on the crystal's structure and ground state.", "r²SCAN leaves the 4f electron of trivalent Ce at the Fermi level, which can make an insulator a metal. A partly filled 4f shell has several states in r²SCAN, and a calculation can end in one that is up to 0.1 eV per atom above the lowest.", "Without a U, r²SCAN can turn an insulating oxide or halide with moments into a metal.", "r²SCAN can give a metal moments that are too large, or that the real one lacks, and can choose the wrong order."], "caution": "Some of these results are doubtful; see the notes after them.", "structure": {"cell": {"a": 10.218, "b": 5.902, "c": 10.482, "beta": 110.51}, "sites": [["Ba", "4i", 0.1305, 0, 0.3926], ["Ba", "4i", 0.279, 0, 0.8493], ["Ce", "2a", 0, 0, 0], ["Ir", "2d", 0, 0.5, 0.5], ["Ir", "4i", 0.422, 0, 0.2447], ["O", "4i", 0.2279, 0, 0.1164], ["O", "4i", 0.378, 0, 0.6163], ["O", "8j", 0.0295, 0.262, 0.8624], ["O", "8j", 0.1199, 0.264, 0.6298]], "relaxed_in": "r²SCAN", "starting_structure": "a guess, made by putting other elements into another crystal's structure, and relaxing or resizing it with learned potentials"}, "values": {"sites": {"Ba1": {"Vzz_1e21_V_per_m2": 5.71, "asymmetry": 0.25, "isotope": "137Ba", "quadrupole_coupling_size_MHz": 32.6, "highest_NQR_line_MHz": 16.5}, "Ba2": {"Vzz_1e21_V_per_m2": 2.39, "asymmetry": 0.17, "isotope": "137Ba", "quadrupole_coupling_size_MHz": 13.6, "highest_NQR_line_MHz": 6.86}, "Ce": {"Vzz_1e21_V_per_m2": null}, "Ir1": {"Vzz_1e21_V_per_m2": 30.7, "asymmetry": 0.01, "Vzz_axis": "at 52° to its shortest bond (to O)", "isotope": "191Ir", "quadrupole_coupling_size_MHz": 606, "highest_NQR_line_MHz": 303}, "Ir2": {"Vzz_1e21_V_per_m2": 17.1, "asymmetry": 0.07, "Vzz_axis": "at 55° to its shortest bond (to O)", "isotope": "191Ir", "quadrupole_coupling_size_MHz": 337, "highest_NQR_line_MHz": 168}, "O1": {"Vzz_1e21_V_per_m2": 7.3, "asymmetry": 0.01, "isotope": "17O", "quadrupole_coupling_size_MHz": 4.52, "highest_NQR_line_MHz": 1.36}, "O2": {"Vzz_1e21_V_per_m2": -9.81, "asymmetry": 0.1, "isotope": "17O", "quadrupole_coupling_size_MHz": 6.07, "highest_NQR_line_MHz": 1.82}, "O3": {"Vzz_1e21_V_per_m2": 7.36, "asymmetry": 0.04, "isotope": "17O", "quadrupole_coupling_size_MHz": 4.56, "highest_NQR_line_MHz": 1.37}, "O4": {"Vzz_1e21_V_per_m2": -9.82, "asymmetry": 0.09, "isotope": "17O", "quadrupole_coupling_size_MHz": 6.08, "highest_NQR_line_MHz": 1.82}}}, "ground_state": {"method": "r²SCAN", "program": "dft", "energy_above_hull_meV_per_atom": 0, "magnetic_order": "ferromagnetic", "kind_of_order_is_decided_in_this_method": false}, "notes_on_the_results": {"notes": ["In 10²¹ V/m², Vzz comes out as +1.09 (asymmetry 0.82) at Ce. That isn't given as a value, since the f shell may be partly filled, and this calculation can't be relied on for which of its orbitals are filled.", "By Löwdin's projections in the DFT code, Ir1's d orbitals hold 7.08 electrons, and dxy + dx²−y² − (dxz + dyz)/2 − dz² is +0.47, with z along the axis of Vzz; Ir2's d orbitals hold 7.05 electrons, and dxy + dx²−y² − (dxz + dyz)/2 − dz² is +0.25, with z along the axis of Vzz. These counts move charge from anions to cations, so they compare only between sites with like neighbours, and to about 0.03 electron. A positive imbalance makes Vzz more positive, but uneven p orbitals, which aren't counted, often outweigh it.", "The gradient at Ir1 and Ir2 is less sure than the known error says.", "At Ba1, Ba2, O1, O2, O3 and O4, a coarser mesh of k-points may change the gradient by up to a quarter, or by 0.04 × 10²¹ V/m² where it is small.", "Where the asymmetry is near 1, Vzz's sign and axis say little.", "The remaining notes are on the crystal's structure and ground state.", "The magnetic order is undecided, since the lowest states are too close to rank with confidence.", "The ground state's Fermi level lies about 0.3 eV below a gap of about 0.5 eV, with 1 hole between them for every 20 atoms.", "Spin–orbit coupling takes the ground state's density of states at the Fermi level from 0.33 to 0.41 per eV per atom."]}, "run_times": {"this_property": ["r²SCAN single point with electric field gradients (20 atoms, 720 k-points, spin-polarised): 3.7 min on 16 vCPUs (Intel Xeon).", "r²SCAN single point with electric field gradients on a coarser k-mesh as a check (20 atoms, 288 k-points, spin-polarised): 1.9 min on 16 vCPUs (Intel Xeon).", "r²SCAN single point (20 atoms, 288 k-points, spin-polarised): 92 s on 16 vCPUs (Intel Xeon).", "Together these used 1.9 vCPU-hours."]}}